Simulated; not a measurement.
{"film": "Ru", "face": "Ru(0001)", "precursor": "RuOF4", "co_reactants": ["(CH3)3CNH2"], "about": "A calculated cycle of thermal atomic layer deposition (ALD), in growth on one face of the film itself, so it says nothing of nucleation on another material. Its values are calculated, and use a measurement only where they say so. The precursor and the process may never have been tried, and volatility wasn't calculated. * marks an adsorbed species, (g) a gas and (s) a solid. Formulas show which atoms are joined, and no multiple bonds.", "caveat": "In rev-vdW-DF2's tests of this slab with Cl, CO and an adatom, a finer k-mesh than the energies' moved an energy of adsorption by up to 0.01 eV (0.5%), a wider cell (where the site was the same) by 0.01 eV (0.6%), and more held layers by 0.07 eV (3.3%), where the percentages are of those energies' mean size.", "series": ["Thermal ALD on Ru(0001) with (CH3)3CNH2, in which the metal's precursor changes", "Thermal ALD on Ru(0001) from RuOF4, in which the co-reactant changes", "Thermal ALD from RuOF4 and (CH3)3CNH2, in which the film or its face changes"], "conditions": "RuOF4 at 10 Pa for 2 s, then (CH3)3CNH2 at 100 Pa for 10 s, each followed by 5 s in vacuum.", "method": {"slab": "The slab was cut from the crystal at rev-vdW-DF2's lattice (a = 2.711, c = 4.276 Å), and is 6.4 Å thick, with its lowest 50% of atoms held.", "dft": "Plane-wave PAW DFT in our DFT code. Each adsorbed fragment and each step was calculated alone on a slab about 11 to 14 Å wide. Learned potentials proposed poses and paths, and rev-vdW-DF2 gave the structures and the adsorbates' harmonic vibrations. r²SCAN+rVV10, optB88-vdW and RPBE are single points on those. optB88-vdW is close kin to rev-vdW-DF2, so their agreement shows little. RPBE has no dispersion, and can leave a molecule unbound on those structures, which acts as a false barrier to its landing, so its kinetics means little for bulky precursors.", "network": "The steps were listed by rule: the loss of each ligand, the scissions of small fragments, chosen transfers of H and of ligands, and the ways to volatile products. A step outside that list may be faster. A metal complex or silane that any of our cycles doses is taken only in the pose in which it lands, even where a step makes it on the face. Some have a form that is lower by 0.2 to about 2 eV, so such a step can be far too slow. A larger ligand breaks down only by the one or two routes that a rough search with the learned potential PET-MAD found easiest, and takes H in one order. That choice matters: for one Ru precursor, adding other cycles' carbon fragments cut the growth 7 to 600 times, and the precursor's own deposition thousands of times.", "rates": "Harmonic transition-state theory, on the adsorbates' own modes less a saddle's lowest, with those under 50 cm⁻¹ raised to that, and ideal gases with their full entropy. There's no tunnelling, and equivalent paths count once. Diffusion and a molecule's landing in its adsorbed state are assumed to have no barrier. An atom joins or leaves a solid, with no barrier, as a bare adatom. On a flat face a lone one usually lies well above the solid, so the last ligand may leave more easily at a real step or island. A metal atom can also do so with one of the face's O, as at a kink, and in a further run with one halogen. Either can give etching, which may or may not be real. Where DFT's layers of a compound film's own elements, or of Al or Zn, gather into islands, atoms also pass straight between those and the solids, which can speed etching as well as growth, though a step's values are a lone adatom's. Other atoms first have to leave theirs.", "simulation": "Our own mean-field rate equations, with 15 sites a nm² and nothing fitted to measurements, ran from the clean face for up to 100 cycles. Residues can go on building up for thousands, so even a growth that isn't marked as still changing may later fall, or stop. By-products never return, one with a metal, Si or B but no C or H leaves no faster than its vapour pressure in that functional allows (where it isn't also a reactant, and the calculated solids and 100 Pa of O2 can make it up; RPBE's is often many powers of ten above the others', and can give false etching), and the face keeps its structure. In a cycle, residues stay on top and block the face, and a solid that their chemical potentials favour is only noted. The precursor was also run by itself, on the steps that all its cycles on this face share, and once more with its metal's carbides, nitrides, oxides and phosphides free to grow and one atomic layer of the film within reach. Any carbon of its own can also become graphite, with no barrier, in a third such run, and in no other. In those three its own O, and its N except on a nitride, are crowded as its other fragments are. No other solid has a surface of its own, so the model can miss the growth of an oxide that ends a real window. The cycles ended sooner only where they repeated exactly, or were very slow to integrate. Any others are marked as still changing if their deposit varied by over 5% plus 0.005 atoms a nm² in the last 30, unless they swing. A swing's mean can depend on the time steps. Bare foreign adatoms that are under 1e-20 a site name no solid, unless the face also holds islands of them, or bare carbon chains. A gas whose solids weren't calculated is assumed to have another halide's vapour pressure: RuF3 takes RhF3's, RuF4 takes RhF4's, RuOF3 takes MoOF3's, RuOF2 takes MoOF2's and RuOF takes MoOF's. In rev-vdW-DF2 at 300 °C, 37 pairs of one metal's like chlorides, bromides and iodides, of which at least one was under 100 Pa, differed by a mean 0.8 powers of ten (6% of the free energy of vaporisation), and Mo's and Rh's fluorides by up to 4.", "crowding": "A fragment's binding weakens as in DFT's layers of it, or of one with the same two or more atoms other than H, and steeply beyond the densest, which a small cell can make too sharp for a large ligand. Any other, and NH3, is raised by the layer's spreading pressure times its van der Waals footprint, and if it's volatile by at most its binding. Any attraction in DFT's layers is left out, unless single atoms gather into islands. A gas with a calculated vapour pressure counts as volatile above 1e-4 Pa, a sharp switch that can itself start or stop the growth. Only this cycle's own layers lend their curves, so another cycle on this face may crowd the same fragment differently. A molecule that may lie on top of the layer takes almost no room, so one that evaporates slowly can pile up past a layer. A metal complex's saddle is raised as its reactants are, and any other by the mean of its two sides. There are no hydrogen bonds between unlike species, so NH3 and H2O are hindered too much. In 5678 of our rev-vdW-DF2 calculations of a fragment or a saddle in a layer of another, made after this rule was chosen, the mean rise was 0.52 eV, and 0.80 eV by this rule, whose mean error was 0.50 eV (77% of the rises' mean size). 40% of those layers were of O, CO, Cl or F, and 75% on pure metals. A full layer can jam, since a step's products need their whole size in it, which can give a false lack of growth. Growth can be very sensitive to those sizes: making one residue 7% smaller cut one cycle's a hundredfold, and giving fragments that differ only in H their own sizes, in place of one, moved some onsets by over 200 K, in several functionals alike. The model also assumes that H crowds only H, that bare metal atoms crowd only each other, that a co-reactant's own O, N, halogen, Si, B, Al or Zn species crowd only each other (but for O beside a halide or oxide precursor), and that all the rest crowd each other. In DFT's layers those groups do crowd each other. The assumption stands in for a real layer's defects and for reactions on top of it, so the groups' amounts can add up to more than a real face holds. One further run has a single group. Where a layer was calculated in two cells, and its lone fragment binds more strongly in the wider one than in the narrower, that gain is left out, as is any smaller repulsion."}, "checks_against_measurements": ["This model missed our pass mark against published processes (70% of each outcome right, and temperatures within 50 K, better than guessing their median and 75% in order). So did an earlier version, whose cases guided its changes. It ran at its own doses, on flat faces, and is fitted to no case, but wasn't built blind to any. Growth counted, self-limited or not, at any temperature that the paper tried, unless one foreign solid stayed favoured. The figures are rev-vdW-DF2's. Its new cases are too few for a pass. Of 6 processes that grew the metal, it grew it in 3, but all of those are just old cases with one more dose. In 6 that grew an oxide or a nitride, it grew no metal, but nothing else either. For 7 precursors, its temperatures of decomposition were a mean 219 K from the published ones (42% of the absolute temperature; +162 K with its sign), or 120 K (23%; +40 K) if their carbon can become graphite, against 85 K for guessing their median. Many of the published ones are only upper bounds, and one is disputed. On the old cases, which are no test of the changes, it grew the metal in 19 of the 24 that did (RPBE in 4, and rev-vdW-DF2 in 2 if every adsorbate crowds every other), and wrongly in 3 of the 11 that didn't. It was off by 78 K (16%; +58 K) in 18 lowest reported temperatures of growth, against 47 K for guessing, and by 267 K (50%; +255 K) in 8 of decomposition, or 126 K (24%; +37 K) with graphite, against 86 K. Temperatures outside 50 to 650 °C count as those ends, and without graphite 9 of the 15 precursors didn't decompose below 650 °C. Most of the processes that grew the metal burn the ligands of Ru, Rh or Ir, and none confirms the model's growth from a chloride, or of a silicide or an aluminide.", "Against the tabulated enthalpies of 26 whole reactions of 12 precursors (halides, carbonyls and RuO₄), for each molecule of precursor, the mean absolute error was 1.57 eV (47% of the mean size) in rev-vdW-DF2, 1.59 (47%) in r²SCAN+rVV10, 1.94 (57%) in optB88-vdW and 1.76 (52%) in RPBE. Every one was too far uphill in every method, so the methods' spread doesn't show this error. VASP repeated three of them in all but RPBE, and was a further 0.05 to 0.36 eV uphill (2% to 13% of the error). In rev-vdW-DF2, 93 differences between them of over 0.3 eV (5.1 on average) were 15% off, and 95% had the right sign. So rev-vdW-DF2 missed our pass mark (0.5 eV and 15%). For 3 that burn two precursors' ligands, the mean absolute error was 5.53 eV (8.9% of the mean size) in rev-vdW-DF2, 4.46 (7.1%) in r²SCAN+rVV10, 5.67 (9.1%) in optB88-vdW and 4.88 (7.8%) in RPBE. So rev-vdW-DF2 missed our pass mark (the same).", "Against 15 barriers of small molecules on Ru, Rh, Ir and NiAl, derived from measurements (three are those of functionals that match molecular beams, one of them RPBE), the mean absolute error was 0.41 eV (46% of the mean size) in rev-vdW-DF2, 0.50 (55%) in r²SCAN+rVV10, 0.35 (39%) in optB88-vdW and 0.16 (18%) in RPBE. On average rev-vdW-DF2 put the 7 from the gas 0.56 eV (77%) too low, the 5 splittings on the surface 0.29 eV (31%) too low and the 3 recombinations 0.28 eV (22%) too high. In rev-vdW-DF2, 29 differences between them of over 0.2 eV (0.87 on average) were 58% off, and 86% had the right sign. So rev-vdW-DF2 missed our pass mark (0.2 eV and 25%, with differences under 50% off and 85% right in sign). RPBE met it. Trends between faces are barely tested. No measured case had a halogen, a precursor or a large ligand, or was on Mo or a silicide.", "Against 9 binding energies of H, O and small molecules on Ru, Rh and Ir, derived from measurements, the mean absolute error was 0.33 eV (29% of the mean size) in rev-vdW-DF2, 0.49 (43%) in r²SCAN+rVV10, 0.33 (29%) in optB88-vdW and 0.29 (25%) in RPBE. In rev-vdW-DF2, all of them were too strong. RPBE's error is mostly that of NH₃ and two alkanes, which it binds too weakly or not at all. In rev-vdW-DF2, 7 differences between them of over 0.2 eV (0.61 on average) were 25% off, and 100% had the right sign. So rev-vdW-DF2 missed our pass mark (0.2 eV and 25%, with differences under 50% off and 85% right in sign). Trends between faces are barely tested. No measured case had a halogen, a precursor or a large ligand, or was on Mo or a compound."], "this_network": {"fragments": 102, "steps": {"with a saddle": 188, "with no saddle on their lowest proposed path": 3, "dropped, since a fragment of theirs falls apart by itself": 1, "left out for want of a value": 1}, "layers": 17, "left_out": ["RuOF4* + H* → RuOF3* + HF*"]}, "how_steps_are_given": "Each functional's list is the reaction energy and the barrier (electronic, in eV), and log10 of the rate constant per second at 200, 300 and 400 °C. All are for the bare face, and count from reactants that lie apart, so crowding changes them. A rate is the constant times each reactant's coverage, and a landing's is for one site at its dose's pressure. The bonds and the prefactor are rev-vdW-DF2's, and the prefactor goes with the electronic barrier at 300 °C. The lists of fastest steps rank only scissions, chosen transfers and desorption, and not additions or most other reverse steps, which may be faster.", "cycle": {"simulation": "rev-vdW-DF2's at 600 °C", "outcome": "self-limited growth", "its last cycle's balance for each Ru atom, to two figures, without traces but with side reactions, which an endless supply of gas can make huge": "12 RuOF4(g) + 1.4 (CH3)3CNH2(g) → Ru(s) + 7.3 RuF4(g) + 3.3 RuOF3(g) + 1.9 CF2O(g) + 1.4 HCN(g) + 2.3 CO(g) + 5.3 H2(g) + 2 O2(g) + 3.4 HF(g) + 0.16 F(g)", "doubt": "For its gases to leave at 600 °C, the model's crowding has to weaken their binding: RuOF3's by at least 1.1 eV. On a real face they may stay, or react in another way.", "route": "One closed route along that cycle's net flows, for one unit of Ru. Others run beside it, so its net reaction needn't be the balance.", "net": {"reaction": "RuOF4(g) + 1/3 (CH3)3CNH2(g) → Ru(s) + 2/3 CF2O(g) + 1/3 HCN(g) + 1/3 CO(g) + 1/3 H2(g) + 8/3 HF(g)", "electronic energy, and free energy at 200, 300 and 400 °C with each gas at 1 bar, in eV": {"rev-vdW-DF2": [-1.76, -3.96, -4.38, -4.79], "r²SCAN+rVV10": [-1.63, -3.83, -4.25, -4.66], "optB88-vdW": [-1.54, -3.74, -4.15, -4.57], "RPBE": [-1.73, -3.93, -4.34, -4.76]}, "agreement": "The functionals agree on the sign at 300 °C, where they differ by up to 0.23 eV, or 5% of its mean size.", "by_other_methods": {"about": "Enthalpy at 298 K, partly from measurement. The gases and the solid's free atoms are in each method, in Gaussians, with rev-vdW-DF2's vibrations. The atoms condense by their elements' measured enthalpies of sublimation (CRC Handbook, 2000), and a compound forms from its elements in rev-vdW-DF2. It has no spin–orbit coupling, whose lowering of a heavy atom would put deposition further downhill. No rate or simulation uses it. Against the tabulated enthalpies of 12 reductions of gaseous halides and oxides by H₂, the mean absolute error was 0.46 eV (20% of the mean size) in ωB97M-V, 0.55 (23%) in ωB97M(2) and 0.35 (15%) in CCSD(T). So ωB97M-V missed our pass mark (0.5 eV and 15%). On the 26 reactions by which the slabs' methods were checked, the mean absolute error was 0.72 eV (21% of the mean size) in ωB97M-V, 0.85 (25%) in ωB97M(2) and 0.32 (9.4%) in CCSD(T). On the 3 that burn ligands, the mean absolute error was 1.68 eV (2.7% of the mean size) in ωB97M-V, 1.68 (2.7%) in ωB97M(2) and 0.32 (2.1%) in CCSD(T) (on the 1 that gave a value). No scored case had Rh or Ir.", "enthalpy_at_25_°C_eV": {"CCSD(T)": -3.87, "ωB97M-V": -3.98, "ωB97M(2)": -3.1}}}, "doses": [{"dose": "RuOF4", "sum": "RuOF4(g) + 1/3 CHCC* → Ru(s) + 2/3 CF2O(g) + 1/3 CO(g) + 1/3 HF(g) + 7/3 F*", "steps": [{"step": "RuOF4(g) → RuOF4*", "rev-vdW-DF2": [-4.61, 0.0, 3.8, 3.7, 3.7], "r²SCAN+rVV10": [-5.4, 0.0, 3.8, 3.7, 3.7], "optB88-vdW": [-4.69, 0.0, 3.8, 3.7, 3.7], "RPBE": [-2.98, 0.0, 3.8, 3.7, 3.7]}, {"step": "RuOF4* → RuOF3* + F*", "rev-vdW-DF2": [-0.41, 0.25, 10.8, 11.2, 11.5], "r²SCAN+rVV10": [-0.43, 0.31, 10.1, 10.7, 11.1], "optB88-vdW": [-0.43, 0.24, 10.8, 11.3, 11.6], "RPBE": [-0.56, 0.14, 11.9, 12.2, 12.4], "bonds_at_the_saddle": "Ru–F 2.35 Å", "log10_prefactor": 13.4}, {"step": "RuOF3* → RuOF2* + F*", "rev-vdW-DF2": [-0.27, 0.34, 9.0, 9.6, 10.0], "r²SCAN+rVV10": [-0.17, 0.49, 7.4, 8.3, 8.9], "optB88-vdW": [-0.21, 0.37, 8.7, 9.4, 9.8], "RPBE": [-0.17, 0.45, 7.8, 8.6, 9.2], "bonds_at_the_saddle": "Ru–F 2.12 Å", "log10_prefactor": 12.6}, {"step": "RuOF2* → RuOF* + F*", "rev-vdW-DF2": [-0.18, 0.21, 10.9, 11.3, 11.6], "r²SCAN+rVV10": [-0.16, 0.29, 10.1, 10.6, 11.0], "optB88-vdW": [-0.19, 0.21, 11.0, 11.4, 11.6], "RPBE": [-0.27, 0.13, 11.8, 12.0, 12.2], "bonds_at_the_saddle": "Ru–F 2.99 Å", "log10_prefactor": 13.2}, {"step": "RuOF* → RuO* + F*", "rev-vdW-DF2": [0.42, 0.83, 4.0, 5.5, 6.6], "r²SCAN+rVV10": [0.41, 0.77, 4.6, 6.0, 7.0], "optB88-vdW": [0.41, 0.82, 4.1, 5.6, 6.7], "RPBE": [0.38, 0.98, 2.4, 4.2, 5.5], "bonds_at_the_saddle": "Ru–F 3.05 Å", "log10_prefactor": 12.8}, {"step": "CHCC* → C2* + CH*", "times": "1/3", "rev-vdW-DF2": [-0.22, 1.0, 2.4, 4.2, 5.4], "r²SCAN+rVV10": [-0.32, 1.02, 2.2, 4.0, 5.3], "optB88-vdW": [-0.2, 1.01, 2.3, 4.1, 5.4], "RPBE": [-0.18, 1.01, 2.3, 4.1, 5.4], "bonds_at_the_saddle": "C–C 2.40 Å", "log10_prefactor": 13.0}, {"step": "RuO* → Ru(s) + O*, as at a kink, with no saddle by assumption", "reaction_energy_eV": {"rev-vdW-DF2": -1.85, "r²SCAN+rVV10": -2.03, "optB88-vdW": -1.77, "RPBE": -1.39}}, {"step": "C2* + O* → CCO*", "times": "1/3", "rev-vdW-DF2": [0.15, 2.1, -9.1, -5.2, -2.5], "r²SCAN+rVV10": [0.38, 2.34, -11.6, -7.3, -4.2], "optB88-vdW": [0.06, 2.11, -9.2, -5.3, -2.5], "RPBE": [-0.3, 2.02, -8.3, -4.5, -1.9], "bonds_at_the_saddle": "C–O 1.78 Å", "log10_prefactor": 13.3}, {"step": "CCO* → CO* + C*", "times": "1/3", "rev-vdW-DF2": [-0.63, 0.38, 9.0, 9.6, 10.0], "r²SCAN+rVV10": [-0.81, 0.31, 9.7, 10.2, 10.6], "optB88-vdW": [-0.62, 0.43, 8.4, 9.2, 9.7], "RPBE": [-0.59, 0.44, 8.4, 9.1, 9.6], "bonds_at_the_saddle": "C–C 1.76 Å", "log10_prefactor": 13.0}, {"step": "CO* → CO(g)", "times": "1/3", "rev-vdW-DF2": [2.03, 2.03, -5.3, -1.7, 0.8], "r²SCAN+rVV10": [2.22, 2.22, -7.3, -3.4, -0.6], "optB88-vdW": [1.99, 1.99, -4.8, -1.3, 1.1], "RPBE": [1.65, 1.65, -1.2, 1.7, 3.7], "log10_prefactor": 16.2}, {"step": "CH* → C* + H*", "times": "1/3", "rev-vdW-DF2": [0.05, 0.84, 5.2, 6.6, 7.6], "r²SCAN+rVV10": [-0.04, 0.82, 5.4, 6.8, 7.8], "optB88-vdW": [0.11, 0.9, 4.6, 6.1, 7.2], "RPBE": [0.12, 0.9, 4.7, 6.2, 7.2], "bonds_at_the_saddle": "C–H 1.62 Å", "log10_prefactor": 14.1}, {"step": "C* + F* → CF*", "times": "2/3", "rev-vdW-DF2": [0.33, 1.3, -1.1, 1.3, 3.0], "r²SCAN+rVV10": [0.53, 1.49, -3.1, -0.3, 1.6], "optB88-vdW": [0.36, 1.32, -1.3, 1.2, 2.9], "RPBE": [0.17, 1.22, -0.2, 2.1, 3.7], "bonds_at_the_saddle": "C–F 1.80 Å", "log10_prefactor": 12.8}, {"step": "CF* + F* → CF2*", "times": "2/3", "rev-vdW-DF2": [1.3, 1.38, -2.1, 0.4, 2.3], "r²SCAN+rVV10": [1.41, 1.51, -3.5, -0.7, 1.3], "optB88-vdW": [1.3, 1.38, -2.1, 0.5, 2.3], "RPBE": [1.23, 1.34, -1.7, 0.8, 2.6], "bonds_at_the_saddle": "F–C 1.75 Å", "log10_prefactor": 12.6}, {"step": "CF2* + O* → CF2O*", "times": "2/3", "rev-vdW-DF2": [0.56, 1.29, -0.7, 1.7, 3.4], "r²SCAN+rVV10": [0.62, 1.42, -2.1, 0.6, 2.5], "optB88-vdW": [0.55, 1.27, -0.4, 1.9, 3.6], "RPBE": [0.44, 1.17, 0.6, 2.8, 4.4], "bonds_at_the_saddle": "O–C 2.00 Å", "log10_prefactor": 13.1}, {"step": "CF2O* → CF2O(g)", "times": "2/3", "rev-vdW-DF2": [0.88, 0.88, 8.1, 9.6, 10.7], "r²SCAN+rVV10": [1.12, 1.12, 5.5, 7.5, 8.9], "optB88-vdW": [0.91, 0.91, 7.7, 9.3, 10.4], "RPBE": [-0.01, 0.0, 13.0, 13.1, 13.1], "log10_prefactor": 17.3}, {"step": "F* + H* → HF*", "times": "1/3", "rev-vdW-DF2": [0.79, 1.14, 1.8, 3.9, 5.3], "r²SCAN+rVV10": [0.95, 1.31, 0.1, 2.4, 4.1], "optB88-vdW": [0.78, 1.16, 1.6, 3.7, 5.2], "RPBE": [0.57, 1.05, 2.9, 4.7, 6.1], "bonds_at_the_saddle": "F–H 1.29 Å", "log10_prefactor": 13.9}, {"step": "HF* → HF(g)", "times": "1/3", "rev-vdW-DF2": [0.22, 0.22, 11.9, 12.2, 12.3], "r²SCAN+rVV10": [0.33, 0.33, 10.7, 11.2, 11.5], "optB88-vdW": [0.23, 0.23, 11.7, 12.0, 12.2], "RPBE": [-0.04, 0.0, 13.0, 13.1, 13.1], "log10_prefactor": 14.1}]}, {"dose": "(CH3)3CNH2", "sum": "1/3 (CH3)3CNH2(g) + 7/3 F* → 1/3 HCN(g) + 1/3 CHCC* + 1/3 H2(g) + 7/3 HF(g)", "steps": [{"step": "(CH3)3CNH2(g) → (CH3)3CNH2*", "times": "1/3", "rev-vdW-DF2": [-1.44, 0.0, 5.0, 4.9, 4.9], "r²SCAN+rVV10": [-1.65, 0.0, 5.0, 4.9, 4.9], "optB88-vdW": [-1.48, 0.0, 5.0, 4.9, 4.9], "RPBE": [-0.3, 0.0, 3.5, 3.1, 2.9]}, {"step": "(CH3)3CNH2* → CH3C(CH2)(CH3)NH2* + H*", "times": "1/3", "rev-vdW-DF2": [-0.31, 0.57, 7.8, 8.6, 9.2], "r²SCAN+rVV10": [-0.42, 0.56, 7.9, 8.7, 9.3], "optB88-vdW": [-0.15, 0.69, 6.5, 7.5, 8.3], "RPBE": [0.06, 0.85, 4.8, 6.2, 7.1], "bonds_at_the_saddle": "C–H 1.55 Å", "log10_prefactor": 13.6}, {"step": "CH3C(CH2)(CH3)NH2* → CH3C(CH)(CH3)NH2* + H*", "times": "1/3", "rev-vdW-DF2": [-0.33, 0.34, 10.5, 11.0, 11.4], "r²SCAN+rVV10": [-0.37, 0.36, 10.3, 10.9, 11.2], "optB88-vdW": [-0.25, 0.38, 10.1, 10.7, 11.1], "RPBE": [-0.23, 0.39, 10.0, 10.6, 11.0], "bonds_at_the_saddle": "C–H 1.64 Å", "log10_prefactor": 14.0}, {"step": "CH3C(CH)(CH3)NH2* → CH3C(C)(CH3)NH2* + H*", "times": "1/3", "rev-vdW-DF2": [-0.56, 0.24, 11.4, 11.7, 11.9], "r²SCAN+rVV10": [-0.64, 0.22, 11.5, 11.8, 12.0], "optB88-vdW": [-0.51, 0.27, 11.0, 11.4, 11.7], "RPBE": [-0.52, 0.29, 10.8, 11.2, 11.5], "bonds_at_the_saddle": "C–H 1.58 Å", "log10_prefactor": 13.7}, {"step": "CH3C(C)(CH3)NH2* → CH3C(C)CH3* + NH2*", "times": "1/3", "rev-vdW-DF2": [-0.39, 0.97, 4.0, 5.7, 6.8], "r²SCAN+rVV10": [-0.44, 1.0, 3.6, 5.4, 6.6], "optB88-vdW": [-0.38, 0.95, 4.1, 5.8, 7.0], "RPBE": [-0.31, 1.05, 3.1, 4.9, 6.2], "bonds_at_the_saddle": "C–N 2.08 Å", "log10_prefactor": 14.2}, {"step": "CH3C(C)CH3* → CH3C(C)CH2* + H*", "times": "1/3", "rev-vdW-DF2": [-0.27, 0.71, 6.5, 7.6, 8.3], "r²SCAN+rVV10": [-0.39, 0.73, 6.3, 7.4, 8.2], "optB88-vdW": [-0.12, 0.83, 5.3, 6.5, 7.5], "RPBE": [-0.04, 0.87, 4.8, 6.2, 7.2], "bonds_at_the_saddle": "C–H 1.57 Å", "log10_prefactor": 13.8}, {"step": "CH3C(C)CH2* → CH3C(C)CH* + H*", "times": "1/3", "rev-vdW-DF2": [-0.24, 0.34, 10.6, 11.1, 11.4], "r²SCAN+rVV10": [-0.27, 0.34, 10.6, 11.0, 11.4], "optB88-vdW": [-0.2, 0.38, 10.1, 10.7, 11.1], "RPBE": [-0.22, 0.36, 10.4, 10.9, 11.2], "bonds_at_the_saddle": "C–H 1.59 Å", "log10_prefactor": 14.0}, {"step": "CH3C(C)CH* → CH3C(C)C* + H*", "times": "1/3", "rev-vdW-DF2": [0.07, 0.63, 7.6, 8.6, 9.3], "r²SCAN+rVV10": [0.05, 0.65, 7.5, 8.5, 9.2], "optB88-vdW": [0.16, 0.71, 6.8, 7.9, 8.7], "RPBE": [0.14, 0.7, 6.9, 8.0, 8.7], "bonds_at_the_saddle": "C–H 1.66 Å", "log10_prefactor": 14.2}, {"step": "CH3C(C)C* → CH3CC* + C*", "times": "1/3", "rev-vdW-DF2": [-0.26, 0.82, 5.0, 6.5, 7.6], "r²SCAN+rVV10": [-0.4, 0.82, 5.1, 6.6, 7.6], "optB88-vdW": [-0.23, 0.82, 5.0, 6.5, 7.6], "RPBE": [-0.21, 0.84, 4.9, 6.4, 7.5], "bonds_at_the_saddle": "C–C 2.05 Å", "log10_prefactor": 13.8}, {"step": "CH3CC* → CH2CC* + H*", "times": "1/3", "rev-vdW-DF2": [0.14, 0.74, 6.4, 7.6, 8.4], "r²SCAN+rVV10": [0.08, 0.72, 6.6, 7.7, 8.5], "optB88-vdW": [0.2, 0.83, 5.5, 6.8, 7.7], "RPBE": [0.34, 0.92, 4.5, 6.0, 7.0], "bonds_at_the_saddle": "C–H 1.59 Å", "log10_prefactor": 14.1}, {"step": "CH2CC* → CHCC* + H*", "times": "1/3", "rev-vdW-DF2": [-0.01, 0.69, 6.7, 7.8, 8.6], "r²SCAN+rVV10": [-0.09, 0.67, 7.0, 8.0, 8.8], "optB88-vdW": [0.07, 0.77, 5.9, 7.1, 8.0], "RPBE": [0.12, 0.8, 5.5, 6.8, 7.8], "bonds_at_the_saddle": "C–H 1.55 Å", "log10_prefactor": 13.9}, {"step": "NH2* → NH* + H*", "times": "1/3", "rev-vdW-DF2": [-0.68, 0.69, 7.2, 8.2, 9.0], "r²SCAN+rVV10": [-0.77, 0.69, 7.2, 8.2, 9.0], "optB88-vdW": [-0.62, 0.75, 6.6, 7.7, 8.5], "RPBE": [-0.55, 0.79, 6.1, 7.3, 8.2], "bonds_at_the_saddle": "N–H 1.36 Å", "log10_prefactor": 14.3}, {"step": "NH* → H* + N*", "times": "1/3", "rev-vdW-DF2": [-0.18, 1.07, 3.3, 5.1, 6.3], "r²SCAN+rVV10": [-0.25, 1.1, 3.0, 4.8, 6.1], "optB88-vdW": [-0.13, 1.12, 2.9, 4.7, 6.0], "RPBE": [-0.15, 1.09, 3.2, 5.0, 6.2], "bonds_at_the_saddle": "N–H 1.44 Å", "log10_prefactor": 14.5}, {"step": "C* + H* → CH*", "times": "1/3", "rev-vdW-DF2": [-0.05, 0.79, 4.9, 6.4, 7.5], "r²SCAN+rVV10": [0.04, 0.86, 4.2, 5.8, 7.0], "optB88-vdW": [-0.11, 0.79, 5.0, 6.4, 7.5], "RPBE": [-0.12, 0.78, 5.1, 6.6, 7.6], "bonds_at_the_saddle": "C–H 1.62 Å", "log10_prefactor": 13.4}, {"step": "CH* + N* → HCN*", "times": "1/3", "rev-vdW-DF2": [1.1, 1.74, -5.2, -1.9, 0.4], "r²SCAN+rVV10": [1.22, 1.9, -6.9, -3.3, -0.8], "optB88-vdW": [1.12, 1.76, -5.4, -2.1, 0.2], "RPBE": [1.07, 1.7, -4.8, -1.6, 0.6], "bonds_at_the_saddle": "C–N 1.88 Å", "log10_prefactor": 13.4}, {"step": "HCN* → HCN(g)", "times": "1/3", "rev-vdW-DF2": [2.05, 2.05, -4.6, -0.9, 1.7], "r²SCAN+rVV10": [2.3, 2.3, -7.3, -3.1, -0.2], "optB88-vdW": [1.86, 1.86, -2.7, 0.7, 3.1], "RPBE": [1.21, 1.21, 4.3, 6.4, 8.0], "log10_prefactor": 17.1}, {"step": "F* + H* → HF*", "times": "7/3", "values": "as above"}, {"step": "HF* → HF(g)", "times": "7/3", "values": "as above"}, {"step": "2 H* → H2*, with no saddle by assumption", "times": "1/3", "note": "Many starts of H2* fell apart as they relaxed on the learned potential PET-MAD, so the simulation lets it split and rejoin with no saddle, beside any path that has one. DFT didn't test that.", "reaction_energy_eV": {"rev-vdW-DF2": 0.71, "r²SCAN+rVV10": 0.77, "optB88-vdW": 0.67, "RPBE": 0.66}}, {"step": "H2* → H2(g)", "times": "1/3", "rev-vdW-DF2": [0.52, 0.52, 9.1, 9.9, 10.5], "r²SCAN+rVV10": [0.69, 0.69, 7.3, 8.5, 9.3], "optB88-vdW": [0.44, 0.44, 9.9, 10.6, 11.1], "RPBE": [0.28, 0.28, 11.6, 12.0, 12.3], "log10_prefactor": 14.5}]}]}, "competing_reactions": {"fastest_steps_of_each_reactant_and_ligand": {"RuOF4*": [{"step": "RuOF4* → RuF4* + O*", "rev-vdW-DF2": [-0.75, 0.06, 12.2, 12.3, 12.3], "r²SCAN+rVV10": [-0.9, 0.02, 12.5, 12.6, 12.6], "optB88-vdW": [-0.83, 0.05, 12.3, 12.4, 12.4], "RPBE": [-0.64, 0.04, 12.3, 12.4, 12.5], "bonds_at_the_saddle": "Ru–O 2.46 Å", "log10_prefactor": 12.8}, {"step": "RuOF4* → RuOF3* + F*", "values": "as above"}, {"step": "RuOF4* → RuOF4(g)", "rev-vdW-DF2": [4.61, 4.61, -31.1, -22.7, -16.8], "r²SCAN+rVV10": [5.4, 5.4, -39.6, -29.7, -22.7], "optB88-vdW": [4.69, 4.69, -32.0, -23.4, -17.4], "RPBE": [2.98, 2.98, -13.8, -8.4, -4.6], "log10_prefactor": 17.8}], "(CH3)3CNH2*": [{"step": "(CH3)3CNH2* → CH3C(CH2)(CH3)NH2* + H*", "values": "as above"}, {"step": "(CH3)3CNH2* → (CH3)3CNH2(g)", "rev-vdW-DF2": [1.44, 1.44, 2.4, 4.9, 6.7], "r²SCAN+rVV10": [1.65, 1.65, 0.2, 3.1, 5.1], "optB88-vdW": [1.48, 1.48, 1.9, 4.5, 6.3], "RPBE": [0.3, 0.3, 13.0, 13.1, 13.1], "log10_prefactor": 17.6}, {"step": "(CH3)3CNH2* + O* → CH3C(CH2)(CH3)NH2* + OH*", "rev-vdW-DF2": [0.42, 1.46, -1.6, 0.8, 2.5], "r²SCAN+rVV10": [0.39, 1.55, -2.6, 0.0, 1.9], "optB88-vdW": [0.54, 1.57, -2.7, -0.1, 1.8], "RPBE": [0.73, 1.68, -3.9, -1.1, 0.9], "bonds_at_the_saddle": "C–H 1.44 Å, H–O 1.22 Å", "log10_prefactor": 13.7}]}, "the_precursor_alone": {"about": "One dose and purge of the precursor on the clean face at 400 °C, in rev-vdW-DF2's simulation.", "gases_given_off_less_taken_up_per_nm2": {"RuOF4(g)": -13, "RuF4(g)": 11, "RuOF3(g)": 1.0, "O2(g)": 0.063}, "left_on_each_nm2": {"F*": 4.1}, "doubt": "For its gases to leave at 400 °C, the model's crowding has to weaken their binding: RuF4's by at least 1.4 eV and RuOF3's by at least 1.8 eV. On a real face they may stay, or react in another way.", "one_of_its_routes": "RuOF4(g) → RuF4(g) + O*", "steps": [{"step": "RuOF4(g) → RuOF4*", "values": "as above"}, {"step": "RuOF4* → RuF4* + O*", "values": "as above"}, {"step": "RuF4* → RuF4(g)", "rev-vdW-DF2": [4.07, 4.07, -24.4, -17.0, -11.8], "r²SCAN+rVV10": [4.28, 4.28, -26.6, -18.8, -13.4], "optB88-vdW": [4.19, 4.19, -25.6, -18.0, -12.7], "RPBE": [2.42, 2.42, -6.8, -2.5, 0.6], "log10_prefactor": 18.8}]}, "by_thermodynamics": {"about": "Each reactant's most favourable overall reaction by itself or with the film, whatever its rate, among the calculated solids and this network's gases, by rev-vdW-DF2's free energy at 300 °C.", "RuOF4": {"reaction": "1/2 Ru(s) + RuOF4(g) → 1/2 RuO2(s) + RuF4(g)", "electronic energy, and free energy at 200, 300 and 400 °C with each gas at 1 bar, in eV": {"rev-vdW-DF2": [0.01, -0.09, -0.11, -0.13], "r²SCAN+rVV10": [-0.68, -0.78, -0.8, -0.82], "optB88-vdW": [-0.16, -0.26, -0.28, -0.3], "RPBE": [0.09, -0.01, -0.03, -0.05]}, "agreement": "The functionals agree on the sign at 300 °C, where they differ by up to 0.77 eV, or 252% of its mean size."}, "(CH3)3CNH2": {"reaction": "(CH3)3CNH2(g) → 5/4 C(s) + 1/2 N2(g) + 11/4 CH4(g)", "electronic energy, and free energy at 200, 300 and 400 °C with each gas at 1 bar, in eV": {"rev-vdW-DF2": [-0.53, -2.19, -2.48, -2.77], "r²SCAN+rVV10": [-0.49, -2.15, -2.44, -2.73], "optB88-vdW": [-0.62, -2.29, -2.58, -2.87], "RPBE": [-0.92, -2.58, -2.88, -3.17]}, "agreement": "The functionals agree on the sign at 300 °C, where they differ by up to 0.44 eV, or 17% of its mean size."}}, "decomposition_in_the_gas": {"method": "Single points in Gaussian bases in our DFT code, on PBE0-D3(BJ) structures, for the single steps that a search with the learned potential OrbMol-v2 found likeliest. Saddles have transition-state theory's rates, and bonds that break without one a ceiling, from rejoining at every collision. The rates are for 10 Pa of the vapour in 100 Pa of N2, and are forward ones alone, so less is lost where the products rejoin. Surfaces, chains and routes of several steps aren't counted, and can be far faster. Against 5 measured rates of silanes' and aluminium alkyls' eliminations at high pressure, the rates were off by a mean factor of 18.1 in ωB97M-V, 19.8 in PBE0-D3(BJ) and 86.0 in r²SCAN-D4. As free-energy barriers, in ωB97M-V, 8 differences between them of over 0.2 eV (0.68 on average) were 29% off, and 100% had the right sign. So ωB97M-V missed our pass mark (tenfold, with differences under 50% off and 85% right in sign). No transition metal's rate was checked, nor the slowing at low pressure. These rates aren't in the simulation.", "RuOF4": {"fastest_at_400_°C": "RuOF4 → RuOF3 + F", "log10 of a ceiling on the calculated channels' forward rate per second at 200, 300 and 400 °C": {"ωB97M-V": [-12.8, -8.1, -4.8], "PBE0-D3(BJ)": [-13.3, -8.5, -5.2], "r²SCAN-D4": [-17.9, -12.1, -8.2], "ωB97M(2)": [-15.1, -9.9, -6.4], "CCSD(T)": [-14.0, -9.0, -5.7]}}, "(CH3)3CNH2": {"fastest_at_400_°C": "(CH3)3CNH2 → CH3C(CH3)NH2 + CH3", "log10 of a ceiling on the calculated channels' forward rate per second at 200, 300 and 400 °C": {"ωB97M-V": [-17.9, -11.6, -7.0], "PBE0-D3(BJ)": [-16.1, -9.9, -5.6], "r²SCAN-D4": [-13.8, -7.9, -3.9], "ωB97M(2)": [-18.6, -12.3, -7.6], "CCSD(T)": [-18.3, -11.8, -7.1]}}}}, "simulated_growth": {"about": "Simulated every 25 °C. Growth is the metal's atoms a nm² in the last cycle, and counts from 0.15. It's unlimited, as in chemical vapour deposition, if it's over 30 or if a dose of the precursor by itself still deposits over a quarter as much after 200 to 1,900 s of it, on the shared steps, which lack any traps or routes that this cycle's add. That deposit may then still be changing, by tenfold or more. What one reactant deposits otherwise is named at about that share, and etching is a net loss of the metal. Such rates assume an endless supply of gas. Self-limited growth needn't be saturated, since the cycle may clear the residues that stop a reactant by itself. A window is where growth is self-limited, the metal's share of the deposit is within 9 at.% of the film's, the precursor doesn't go on depositing with its residues, and no foreign solid is named. One is named only if it's favoured at the end of every dose (in unlimited growth, of the precursor's), among the elements and the incomplete set of compounds, nearly all binary, that were calculated. The face also has to hold over one atom a nm² of each of its foreign elements, even if only in whole ligands, so a solid may be favoured within a window too. Of several, the one that gains most for each of its atoms is named, though another may be more stable. Where the cycles swing, and no solid passes that test in all of them, one that passes it in over half of them is named. All four functionals put every checked deposition from a halide, a carbonyl or RuO4 too far uphill, by about half of its enthalpy's mean size, so a lack of growth, or etching, may be false even where they agree.", "doubt": "RuF4 (which is assumed to be as volatile as RhF4) leaves as fast as its vapour pressure in the model allows at 100 °C in rev-vdW-DF2; 150 to 175 °C in r²SCAN+rVV10. That rate is an upper bound, and the pressure can be several powers of ten off, so any etching, onset or end of growth there is unsure. Up to 400 °C the film is etched as RuOF3 (which is assumed to be as volatile as MoOF3) in only some functionals (350 to 400 °C in RPBE), so that may be their error.", "rev-vdW-DF2": {"outcomes": {"50 to 425 °C": "no growth of Ru, with solid RuO2 favoured", "450 to 575 °C": "no growth of Ru", "600 to 650 °C": "self-limited growth"}, "°C": [100, 150, 200, 250, 300, 350, 400], "Ru in a cycle": [0, 0, 0, 0, 0, 0, 0], "Ru from the precursor alone": [0, 0, 0, 0, 0, 0, 0]}, "r²SCAN+rVV10": {"outcomes": {"50 to 75 °C": "no growth of Ru", "100 to 575 °C": "no growth of Ru, with solid RuO2 favoured", "600 °C": "etching", "625 to 650 °C": "self-limited growth"}, "°C": [100, 150, 200, 250, 300, 350, 400], "Ru in a cycle": [0, 0, 0, 0, 0, 0, 0], "Ru from the precursor alone": [0, 0, 0, 0, 0, 0, 0]}, "optB88-vdW": {"outcomes": {"50 °C": "no growth of Ru", "75 to 425 °C": "no growth of Ru, with solid RuO2 favoured", "450 to 550 °C": "no growth of Ru", "575 to 650 °C": "self-limited growth"}, "°C": [100, 150, 200, 250, 300, 350, 400], "Ru in a cycle": [0, 0, 0, 0, 0, 0, 0], "Ru from the precursor alone": [0, 0, 0, 0, 0, 0, 0]}, "RPBE": {"outcomes": {"50 to 325 °C": "no growth of Ru, with solid RuO2 favoured", "350 to 650 °C": "etching"}, "°C": [100, 150, 200, 250, 300, 350, 400], "Ru in a cycle": [0, 0, 0, 0, 0, -1.2, -1.6], "Ru from the precursor alone": [0, 0, 0, 0, 0, -0.017, -1.6], "at_325_°C_where_the_cycles_give_no_growth": {"left_on_each_nm2": {"F*": 7.7, "O*": 5.6}}}, "rev-vdW-DF2, if every adsorbate crowds every other": {"50 to 425 °C": "no growth of Ru, with solid RuO2 favoured", "450 to 575 °C": "no growth of Ru", "600 to 650 °C": "self-limited growth"}, "rev-vdW-DF2, if a metal atom can join or leave the film with one halogen, as at a kink": {"50 to 400 °C": "no growth of Ru, with solid RuO2 favoured", "425 °C": "etching, with solid RuO2 favoured", "450 to 650 °C": "etching"}}, "one_simulated_cycle": {"about": "Cycle 5 of rev-vdW-DF2's simulation at 600 °C, on each nm². Only the largest amounts are given.", "doses": [{"dose": "RuOF4", "gases_given_off_less_taken_up": {"RuOF4(g)": -42, "RuF4(g)": 25, "RuOF3(g)": 12, "O2(g)": 7.3, "CO(g)": 7.0, "CF2O(g)": 6.8, "HF(g)": 2.6}, "left_after_its_purge": {"F*": 13, "O*": 1.3, "N*": 1.1}}, {"dose": "(CH3)3CNH2", "gases_given_off_less_taken_up": {"H2(g)": 19, "HF(g)": 9.6, "(CH3)3CNH2(g)": -5.0, "HCN(g)": 5.0, "CO(g)": 1.1, "RuF4(g)": 0.69, "RuOF4(g)": 0.077}, "left_after_its_purge": {"C2*": 3.0, "CHCC*": 2.6, "N*": 1.1, "C*": 0.21}}]}, "simulated_window_up_to_400_°C": {"rev-vdW-DF2": "none", "r²SCAN+rVV10": "none", "optB88-vdW": "none", "RPBE": "none", "agreement": "No functional has one.", "rev-vdW-DF2, if every adsorbate crowds every other": "none", "rev-vdW-DF2, if the steps whose tops weren't found have no barrier": "none", "rev-vdW-DF2, if a metal atom can join or leave the film with one halogen, as at a kink": "none", "solids_within_a_cycle": "At 600 °C rev-vdW-DF2 favours solid RuO2 after RuOF4, by 0.22 eV an atom; and C after (CH3)3CNH2, by 0.96 eV an atom. The model keeps such atoms on top, for another dose to remove, so a real film may be less pure, or that solid."}}